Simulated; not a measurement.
{"material": "amorphous La₀.₈Sc₀.₂O₁.₅ on GaN", "family": "amorphous insulators on GaN and silicon carbide", "design": {"channel": "GaN", "host": "La", "guest": "Sc", "share": 0.2, "nitrogen": 0}, "what": "one cell of amorphous La₀.₈Sc₀.₂O₁.₅", "formula": "La32Sc8O60", "method": "Quenched from the melt with the learned potential PET-MAD, which also gave the vibrations, and relaxed with its cell in r²SCAN (our DFT code). The gap with vibrations is from one snapshot, so its difference from the gap at rest is noisy. A gap is at Γ. It passes over one filled level for every 20 anions, and up to as many empty ones that are spread over fewer than ten atoms. The optical permittivity is from r²SCAN in VASP.", "check_against_measurements": {"summary": "Barriers for holes were compared with 18 photoemission values from three groups, mostly of simple oxides on GaN. A change of insulator within one group's values was 0.63 eV off, against 1.03 eV for predicting no change, but among the metal oxides alone it was hardly better than predicting no change. Barriers for electrons failed the same check (1.6 eV off, no better than no change), and oxynitrides, the interface's own dipole and the other properties are unchecked.", "properties": {"barrier for holes": {"bar": "missed, with an error in a change of 0.63 eV, where 0.5 was allowed and predicting no change gives 1.03", "least_change_taken_as_resolved": "0.65 eV"}}, "failed": {"barrier for electrons": "an error in a change of 1.63 eV, against a bar of 0.50 and 1.60 for predicting no change"}}, "known_limit": "Against 12 measured cases on GaN and SiC, ten of this method's conduction edges were within about 0.8 eV, as often high as low. MgO's was about 3 eV too low, and that of an oxide of Al and Ti 1.5 eV too high. So a change in the barrier for electrons between insulators was no better than predicting none.", "caveats": ["By our own rule, a cell is partly crystallised if its cations' strongest Bragg peak is over half a perfect crystal's. Glassy ones have 0.15 to 0.4 of it, and some lie between.", "The hybrid's gaps of these glasses can miss those of real films by about 2 eV either way. Silica's is 9.9 eV against a measured 8.9 (Afanas'ev and Stesmans, 2000), and MgO's barriers on GaN are 2.3 eV for holes and 0.1 for electrons, against a measured 1.2 and 2.8 (Supardan and colleagues, 2019)."], "quench_ps": 13.8, "partly_crystallised": false, "density_g_cm3": 5.68, "optical_permittivity_zz": 4.143, "gap_ev": {"r2scan": 3.778, "hse06": 4.776, "dielectric_dependent_pbe0": 5.444, "dielectric_dependent_pbe0_with_vibrations": 5.275}, "cations": {"La": {"anions_around": 6.438, "median_bond_angstrom": 2.47}, "Sc": {"anions_around": 5.375, "median_bond_angstrom": 2.093}}, "largest_force_left_ev_angstrom": 0.031, "structure_from_learned_potential": {"lattice_angstrom": [[11.887, 0.0, 0.0], [0.0, 11.887, 0.0], [0.0, 0.0, 11.887]], "sites_fractional": [["La", 0.4702, 0.6101, 0.7526], ["O", 0.3835, 0.2812, 0.5588], ["O", 0.7899, 0.6352, 0.986], ["Sc", 0.6669, 0.7786, 0.6792], ["La", 0.2739, 0.657, 0.133], ["La", 0.1618, 0.1053, 0.7341], ["La", 0.4184, 0.3724, 0.2049], ["La", 0.1281, 0.9242, 0.2374], ["O", 0.3514, 0.0366, 0.7048], ["O", 0.2485, 0.2978, 0.0894], ["O", 0.1264, 0.6145, 0.9991], ["La", 0.8206, 0.9875, 0.1764], ["O", 0.8358, 0.2152, 0.414], ["Sc", 0.5727, 0.9032, 0.4748], ["O", 0.5702, 0.5234, 0.9115], ["La", 0.3154, 0.1392, 0.9931], ["La", 0.5055, 0.1605, 0.6764], ["O", 0.946, 0.8516, 0.057], ["La", 0.0351, 0.0145, 0.9732], ["Sc", 0.2025, 0.6244, 0.6386], ["O", 0.8245, 0.0517, 0.9438], ["O", 0.9228, 0.2193, 0.6446], ["Sc", 0.8016, 0.3084, 0.5564], ["O", 0.1695, 0.2858, 0.6322], ["Sc", 0.4558, 0.3913, 0.9208], ["La", 0.958, 0.6234, 0.1018], ["O", 0.3599, 0.4875, 0.0237], ["O", 0.4303, 0.8603, 0.4061], ["La", 0.8153, 0.0683, 0.7394], ["La", 0.0217, 0.3984, 0.7025], ["La", 0.3071, 0.8842, 0.5771], ["O", 0.0882, 0.7398, 0.717], ["Sc", 0.8329, 0.8821, 0.445], ["O", 0.3896, 0.7423, 0.9531], ["La", 0.0678, 0.659, 0.3924], ["La", 0.1954, 0.7669, 0.876], ["O", 0.9937, 0.9872, 0.7786], ["La", 0.2112, 0.3973, 0.4526], ["O", 0.2418, 0.5546, 0.3121], ["O", 0.52, 0.8518, 0.6353], ["La", 0.4745, 0.9051, 0.183], ["O", 0.0877, 0.7214, 0.2122], ["O", 0.9045, 0.5711, 0.3136], ["O", 0.0884, 0.5278, 0.5501], ["O", 0.8415, 0.455, 0.6494], ["La", 0.3647, 0.1335, 0.3998], ["La", 0.5705, 0.6738, 0.0345], ["O", 0.219, 0.963, 0.8859], ["O", 0.7398, 0.4288, 0.4417], ["O", 0.4868, 0.2699, 0.03], ["O", 0.348, 0.5275, 0.5809], ["O", 0.8141, 0.8435, 0.733], ["La", 0.1696, 0.4178, 0.9571], ["O", 0.1856, 0.0589, 0.1096], ["O", 0.3189, 0.7433, 0.7215], ["La", 0.6316, 0.1369, 0.9928], ["La", 0.9024, 0.2658, 0.9931], ["O", 0.4679, 0.6898, 0.1976], ["O", 0.9487, 0.4282, 0.8814], ["O", 0.2266, 0.7262, 0.4965], ["O", 0.5145, 0.2793, 0.3576], ["O", 0.6551, 0.2514, 0.5905], ["O", 0.6499, 0.6076, 0.6631], ["O", 0.4821, 0.4994, 0.3521], ["O", 0.725, 0.1611, 0.166], ["O", 0.2849, 0.289, 0.3137], ["La", 0.798, 0.5975, 0.5154], ["O", 0.6952, 0.9512, 0.3522], ["La", 0.002, 0.1152, 0.4689], ["La", 0.7897, 0.8302, 0.9309], ["O", 0.0438, 0.3172, 0.3802], ["La", 0.6518, 0.1514, 0.3543], ["O", 0.1228, 0.9721, 0.5898], ["La", 0.1208, 0.2253, 0.2096], ["O", 0.5292, 0.0637, 0.5057], ["O", 0.7293, 0.2998, 0.905], ["O", 0.6051, 0.7654, 0.8427], ["La", 0.8787, 0.3786, 0.296], ["O", 0.8765, 0.9874, 0.5632], ["O", 0.2913, 0.8415, 0.1912], ["La", 0.4571, 0.9049, 0.8405], ["O", 0.4762, 0.4078, 0.7436], ["O", 0.9354, 0.7593, 0.5101], ["O", 0.1676, 0.0788, 0.3572], ["O", 0.0765, 0.2055, 0.9023], ["Sc", 0.3134, 0.3734, 0.6968], ["O", 0.4716, 0.0773, 0.2561], ["O", 0.6132, 0.0506, 0.8012], ["La", 0.3931, 0.6582, 0.3896], ["O", 0.9412, 0.951, 0.3325], ["O", 0.2064, 0.4973, 0.7668], ["La", 0.7544, 0.4842, 0.8387], ["O", 0.4666, 0.0136, 0.003], ["O", 0.9854, 0.3924, 0.1263], ["O", 0.6999, 0.7811, 0.5054], ["Sc", 0.9898, 0.8645, 0.6536], ["O", 0.9646, 0.1195, 0.1347], ["O", 0.6636, 0.8645, 0.0798], ["La", 0.5342, 0.4058, 0.5061], ["O", 0.3167, 0.2921, 0.8497]]}, "structure_after_r2scan": {"lattice_angstrom": [[11.993, -0.195, -0.046], [-0.195, 11.649, -0.242], [-0.046, -0.242, 12.072]], "sites_fractional": [["La", 0.4674, 0.6059, 0.752], ["O", 0.376, 0.2748, 0.5575], ["O", 0.7897, 0.6351, 0.9779], ["Sc", 0.6648, 0.7738, 0.67], ["La", 0.2701, 0.6508, 0.1364], ["La", 0.1647, 0.1077, 0.7408], ["La", 0.4205, 0.3778, 0.2136], ["La", 0.1173, 0.9175, 0.2306], ["O", 0.354, 0.0354, 0.7122], ["O", 0.2509, 0.303, 0.0905], ["O", 0.1313, 0.6154, 0.9925], ["La", 0.8194, 0.9946, 0.1809], ["O", 0.8387, 0.205, 0.4209], ["Sc", 0.5736, 0.9056, 0.4728], ["O", 0.571, 0.5207, 0.9075], ["La", 0.3171, 0.1335, 0.0], ["La", 0.506, 0.1667, 0.6804], ["O", 0.9469, 0.8619, 0.0604], ["La", 0.03, 0.0207, 0.9724], ["Sc", 0.2062, 0.6271, 0.639], ["O", 0.823, 0.0548, 0.9413], ["O", 0.9188, 0.2255, 0.6529], ["Sc", 0.8023, 0.3069, 0.5594], ["O", 0.1628, 0.2841, 0.6335], ["Sc", 0.4563, 0.3883, 0.9209], ["La", 0.9604, 0.6084, 0.0812], ["O", 0.3651, 0.4924, 0.0156], ["O", 0.4291, 0.863, 0.4032], ["La", 0.8154, 0.0695, 0.7395], ["La", 0.0208, 0.406, 0.7057], ["La", 0.3103, 0.8884, 0.5768], ["O", 0.0928, 0.7419, 0.7179], ["Sc", 0.8334, 0.8815, 0.4428], ["O", 0.3963, 0.7472, 0.9532], ["La", 0.0679, 0.6487, 0.3926], ["La", 0.2027, 0.7694, 0.8774], ["O", 0.9936, 0.9916, 0.7774], ["La", 0.2135, 0.3923, 0.4567], ["O", 0.2517, 0.5458, 0.3096], ["O", 0.5247, 0.8547, 0.63], ["La", 0.4701, 0.9025, 0.1751], ["O", 0.0821, 0.7069, 0.2134], ["O", 0.8987, 0.556, 0.3401], ["O", 0.0926, 0.5237, 0.5534], ["O", 0.8445, 0.4623, 0.6479], ["La", 0.3638, 0.1295, 0.3965], ["La", 0.5619, 0.6728, 0.0308], ["O", 0.2134, 0.9714, 0.8902], ["O", 0.7356, 0.4122, 0.4419], ["O", 0.4895, 0.2748, 0.0329], ["O", 0.349, 0.5234, 0.5838], ["O", 0.8129, 0.8378, 0.7305], ["La", 0.1793, 0.4117, 0.9513], ["O", 0.1779, 0.0601, 0.1102], ["O", 0.3247, 0.7489, 0.7225], ["La", 0.6331, 0.1412, 0.9983], ["La", 0.9021, 0.2759, 0.9919], ["O", 0.4612, 0.6841, 0.196], ["O", 0.9444, 0.4428, 0.8868], ["O", 0.2295, 0.7211, 0.4989], ["O", 0.5096, 0.2804, 0.3609], ["O", 0.6574, 0.2546, 0.6008], ["O", 0.6321, 0.5993, 0.6456], ["O", 0.4974, 0.5055, 0.3609], ["O", 0.7265, 0.1735, 0.1748], ["O", 0.2879, 0.2868, 0.3134], ["La", 0.7979, 0.5948, 0.5079], ["O", 0.6953, 0.9544, 0.3546], ["La", 0.0079, 0.1159, 0.474], ["La", 0.7881, 0.8298, 0.9275], ["O", 0.0446, 0.3121, 0.3793], ["La", 0.6483, 0.156, 0.3579], ["O", 0.1262, 0.9723, 0.5923], ["La", 0.1224, 0.2278, 0.2099], ["O", 0.5257, 0.0664, 0.5064], ["O", 0.7296, 0.303, 0.9077], ["O", 0.6061, 0.7611, 0.8324], ["La", 0.8743, 0.3627, 0.299], ["O", 0.8804, 0.9855, 0.5655], ["O", 0.2842, 0.8433, 0.1793], ["La", 0.4669, 0.9064, 0.8344], ["O", 0.4744, 0.3965, 0.7428], ["O", 0.9386, 0.7594, 0.5045], ["O", 0.1643, 0.075, 0.3561], ["O", 0.0736, 0.219, 0.9044], ["Sc", 0.3109, 0.3683, 0.6957], ["O", 0.4726, 0.076, 0.253], ["O", 0.6123, 0.0575, 0.8031], ["La", 0.3978, 0.6578, 0.3918], ["O", 0.9388, 0.9519, 0.3312], ["O", 0.2159, 0.4993, 0.7676], ["La", 0.7516, 0.4834, 0.8346], ["O", 0.4687, 0.0153, 0.0019], ["O", 0.9775, 0.4066, 0.1296], ["O", 0.7, 0.7809, 0.5009], ["Sc", 0.9928, 0.8642, 0.6517], ["O", 0.9591, 0.1321, 0.1335], ["O", 0.6631, 0.8671, 0.0745], ["La", 0.536, 0.4085, 0.514], ["O", 0.3137, 0.2831, 0.8468]]}, "run_times": ["r²SCAN and HSE06 on the channel's crystal in our DFT code (4 atoms): 11 s on 16 vCPUs (Intel Xeon).", "melt, quench and vibrations of the glass with PET-MAD, 6 runs (100 atoms): 1,864 to 2,225 s each on 4 vCPUs (AMD EPYC).", "r²SCAN relaxation of the glass in our DFT code, 6 runs (100 atoms): 293 to 573 s each on 16 vCPUs (AMD EPYC, Intel Xeon).", "levels of the glass in our DFT code, once with HSE06 and twice with dielectric-dependent PBE0, 6 runs (100 atoms): 297 to 589 s each on 16 vCPUs (AMD EPYC, Intel Xeon).", "melt and quench of the insulator on the channel with PET-MAD, 10 runs (277 atoms): 613 to 1,543 s each on 16 vCPUs (AMD EPYC, Intel Xeon).", "r²SCAN relaxation of the stack in our DFT code, 10 runs (367 atoms): 450 to 1,700 s each on 16 vCPUs (AMD EPYC, Intel Xeon)."]}